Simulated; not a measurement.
{"formula": "C22H18CuN2O18Yb2", "space_group": "P-1", "property": "band gap and magnetic moments under pressure", "method": {"name": "r²SCAN+rVV10, from cells of slightly less and more volume with the shape and atoms relaxed, at 0 K", "program": "dft", "known_error": "In our tests of r²SCAN on nine mostly stiff crystals without moments, the gap's dE/d ln V was on average 1.0 eV from the measured one and its dE/dP 7 meV per GPa, though a soft crystal's error per GPa can be many times that, and those tests say nothing of a magnet's slopes."}, "notes": ["Its molecules, chains or layers are only weakly bound to one another, so the modulus, and any slope per GPa, is rough.", "The slopes leave out spin–orbit coupling, which can change them.", "The remaining notes are on the crystal's structure and ground state.", "r²SCAN binds trivalent Yb too weakly, by about 0.6 eV for each Yb atom beyond its usual error, and divalent YbCl₂ by 0.4, in our tests against measurement. It also puts Yb's filled 4f levels too high, which narrows the gap of a compound of divalent Yb or closes it. r²SCAN binds monovalent Cu in oxides too weakly against divalent Cu and the metal, by about 0.1 eV for each Cu atom in our test against measurement. So it makes Cu₂O unstable against CuO and Cu, though the real one is stable.", "Beside the open 4f shell of trivalent Ce, Eu or Yb, the gap in r²SCAN+rVV10 usually opens at the 4f levels, and was 4 to 8 times too narrow in our tests on five oxides.", "r²SCAN+rVV10 can choose the wrong magnetic order, or give one to a crystal that really has none."], "caution": "Some of these results are doubtful; see the notes after them.", "structure": {"cell": {"a": 6.455, "b": 7.861, "c": 12.916, "alpha": 102.68, "beta": 91.3, "gamma": 101.46}, "sites": [["N", "2i", 0.2137, 0.8899, 0.0498], ["H", "2i", 0.0037, 0.9465, 0.3666], ["H", "2i", 0.0767, 0.6302, 0.9799], ["H", "2i", 0.1023, 0.2244, 0.2963], ["H", "2i", 0.146, 0.8279, 0.2723], ["H", "2i", 0.1523, 0.3027, 0.4207], ["H", "2i", 0.2153, 0.8893, 0.5162], ["H", "2i", 0.3793, 0.9942, 0.4295], ["H", "2i", 0.3597, 0.5101, 0.0601], ["H", "2i", 0.3326, 0.2753, 0.8348], ["Yb", "2i", 0.4302, 0.5748, 0.6497], ["Cu", "1a", 0, 0, 0], ["C", "2i", 0.0875, 0.8362, 0.3513], ["C", "2i", 0.0731, 0.3313, 0.6496], ["C", "2i", 0.209, 0.7159, 0.0312], ["C", "2i", 0.2694, 0.8722, 0.436], ["C", "2i", 0.2739, 0.9205, 0.7757], ["C", "2i", 0.3522, 0.1974, 0.1179], ["C", "2i", 0.369, 0.6521, 0.0737], ["C", "2i", 0.3726, 0.0087, 0.1114], ["C", "2i", 0.3873, 0.7226, 0.4155], ["C", "2i", 0.4591, 0.045, 0.8447], ["C", "2i", 0.4618, 0.2277, 0.8663], ["O", "2i", 0.0932, 0.926, 0.8058], ["O", "2i", 0.1301, 0.3694, 0.5619], ["O", "2i", 0.1587, 0.4308, 0.7363], ["O", "2i", 0.2028, 0.2188, 0.0598], ["O", "2i", 0.2152, 0.2882, 0.3518], ["O", "2i", 0.3125, 0.8271, 0.6877], ["O", "2i", 0.4422, 0.6686, 0.3234], ["O", "2i", 0.43, 0.6464, 0.4885], ["O", "2i", 0.481, 0.3243, 0.1752]], "relaxed_in": "r²SCAN+rVV10", "starting_structure": "a measured one from the Crystallography Open Database"}, "values": {"gap_slope_with_pressure_meV_per_GPa": -34.2, "gap_slope_with_log_volume_eV": 0.67, "least_direct_gap_slope_with_log_volume_eV": 0.7, "log_moment_slope_with_log_volume": null, "hydrostatic_bulk_modulus_GPa": 19.7}, "ground_state": {"method": "r²SCAN+rVV10", "program": "dft", "energy_above_hull_meV_per_atom": 155, "band_gap_eV": 0.27, "band_gap_with_spin_orbit_eV": 0.3, "magnetic_order": "ferrimagnetic", "kind_of_order_is_decided_in_this_method": false}, "notes_on_the_results": {"notes": ["With 1% less and more volume (steps of 0.01 in ln V), and the shape and atoms relaxed, in the same magnetic order, the pressure changes by +0.21 and −0.19 GPa, which is a bulk modulus of 19.7 GPa. Each 1% of volume changes a by 0.42%, b by 0.40% and c by 0.19%, and the angles too.", "The r²SCAN+rVV10 gap changes by −7 meV when squeezed and by +7 meV when stretched, so dE/d ln V is 0.67 eV and dE/dP is −34.2 meV per GPa.", "The least direct gap changes by −7 meV when squeezed and by +7 meV when stretched, so its dE/d ln V is 0.70 eV and its dE/dP is −35.6 meV per GPa.", "The moments are too weak for a slope, at 0.050 μB per atom. From the squeezed cell to the stretched one, the integral of the spin density's size is 0.050, 0.050 and 0.050 μB per atom.", "A slope of under 1 eV in the volume is within the method's error, so even its sign is unsure.", "The remaining notes are on the crystal's structure and ground state.", "The magnetic order is undecided, since the lowest states are too close to rank with confidence.", "The ground state's band edges weren't searched for again with spin–orbit coupling, so its gap with that may be too wide."]}, "run_times": {"this_property": ["r²SCAN+rVV10 relaxation in a fixed cell, 11 runs (63 atoms, 64 k-points, spin-polarised): from 5.6 min (2 steps) to 45 min (16 steps) on 16 vCPUs (AMD EPYC), summing to 4.7 h.", "r²SCAN+rVV10 single point with band energies, 3 runs (63 atoms, 64 k-points, bands at 138 k-points, spin-polarised): 85 s to 3.1 min each on 16 vCPUs (AMD EPYC), summing to 6.9 min.", "Together these used 76 vCPU-hours."]}}